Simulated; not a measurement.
{"formula": "La3Al2Ge4", "space_group": "C2/m", "property": "orbital make-up of the electronic states", "method": {"name": "r²SCAN, with Löwdin's projections of the states", "program": "our DFT code", "known_error": "In our tests on 61 crystals, our DFT code and VASP agreed within 0.05 eV on a centre and 1 point on a share nine times in ten, but another choice of orbitals often changes a share by 10 to 60% of itself, and typically moves a centre by 0.1 eV, or by 0.3 for an early metal's d and 0.7 for a metal's p."}, "notes": ["Our DFT code projects the states on free atoms' orbitals, made orthogonal by Löwdin's method, and our own script averages over energy, so counts and shares are approximate.", "A shell's centre is the mean energy of the middle 80% of its filled states, over all its element's atoms, and its marks are the means around their 10% and 90% points. Its count includes its share of the bonds, so a formally empty shell has one too.", "Energies are from the Fermi level, and states are counted down to −12 eV, or −17 for La 5d, Al 3p, Ge 4s and Ge 4p. A shell may have gaps between its marks, so its centre is a mean and needn't be a level. Weight in a distant band can pull a mark far out, and the centre too.", "Densities of states are of both spins, and are converged to about 5%, except beside narrow peaks and in dips. Those at the Fermi level are averaged over about 0.1 eV, so beside a steep edge they take in its tail.", "The rest of the states lies in shells that aren't named, such as most elements' outer s, or in no orbital, as between the atoms. Most metals' empty p shells aren't projected on, so their neighbours' counts and shares take in part of that weight.", "The d shell of La is wide enough to take in part of the neighbours' states, so its weight in the filled states and at the Fermi level can be too high.", "The f shell of La is empty in the free atom, so its count is mixed in from other states, and its weight in the filled states and at the Fermi level depends much on the projection."], "values": {"filled_shells": {"La 5d": {"electrons_per_atom": 2.2, "centre_eV": -2.31, "lower_mark_eV": -7.5, "upper_mark_eV": -0.5}, "La 4f": {"electrons_per_atom": 0.2, "centre_eV": -1.67, "lower_mark_eV": -5.4, "upper_mark_eV": -0.1}, "Al 3p": {"electrons_per_atom": 2.0, "centre_eV": -3.5, "lower_mark_eV": -9.3, "upper_mark_eV": -0.9}, "Ge 4s": {"electrons_per_atom": 1.3, "centre_eV": -9.22, "lower_mark_eV": -11.0, "upper_mark_eV": -4.2}, "Ge 4p": {"electrons_per_atom": 2.8, "centre_eV": -3.34, "lower_mark_eV": -6.8, "upper_mark_eV": -1.4}}, "states_at_the_fermi_level_per_eV_per_atom": 0.4, "mean_states_per_eV_per_atom_in_ranges_from_the_fermi_level": {"−1.5 to 0 eV": 0.39, "−0.3 to 0 eV": 0.31, "0 to 0.3 eV": 0.57, "0 to 1.5 eV": 0.69}, "shares_at_the_fermi_level_percent": {"La 5d": 36, "Ge 4p": 24, "Al 3p": 12, "La 4f": 11, "Ge 4s": 8, "the rest": 8}, "states_at_the_fermi_level_per_eV_per_atom_of_its_element": {"La 5d": 0.43, "La 4f": 0.14, "Al 3p": 0.22, "Ge 4s": 0.077, "Ge 4p": 0.22}}, "structure": {"cell": {"a": 11.654, "b": 4.282, "c": 8.719, "beta": 100.07}, "sites": [["La", "2a", 0, 0, 0], ["La", "4i", 0.3376, 0, 0.3306], ["Al", "4i", 0.3969, 0, 0.7334], ["Ge", "4i", 0.0736, 0, 0.3988], ["Ge", "4i", 0.2697, 0, 0.9347]], "relaxed_in": "r²SCAN", "starting_structure": "a calculated one from the Alexandria database"}, "ground_state": {"method": "r²SCAN", "program": "our DFT code", "energy_above_hull_meV_per_atom": 57, "magnetic_order": "none"}, "notes_on_the_results": {"notes": ["Within 1.5 eV of the Fermi level the density of states, per eV and atom and averaged over about 0.1 eV, is highest (0.98) at the upper end of that range. Within 1.5 eV of the Fermi level it is lowest (0.27) at −0.25 eV."]}, "run_times": {"this_property": ["Our DFT code, r²SCAN single point with density of states (9 atoms, 324 k-points, 2,048-point k-mesh for the density of states): 49 s on 16 vCPUs (Intel Xeon)."]}}